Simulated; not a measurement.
{"fragment": "SiH2CH3", "formula": "SiCH5", "covered_by": "Br*, 10 in the cell, or 6.5 a nm²", "face": "NbSi₂(10-12)", "about": "Part of a network of reactions for the thermal atomic layer deposition of NbSi2 on itself. The slab was cut from the crystal at rev-vdW-DF2's lattice (a = 4.810, c = 6.607 Å), and is 7.6 Å thick, with its lowest 52% of atoms held and Si outermost. In rev-vdW-DF2 it had the lowest surface energy, by only 1 to 3%, of 24 endings of 6 low-index faces that aren't polar, each in its smallest cell, at chemical potentials midway between those of the film's equilibria with its two neighbouring solids. In rev-vdW-DF2's tests of this slab with Cl, CO and an adatom, a finer k-mesh than the energies' moved an energy of adsorption by up to 0.006 eV (0.5%), a wider cell (where the site was the same) by 0.01 eV (1.0%), and more held layers by 0.03 eV (2.5%), where the percentages are of those energies' mean size.", "method": "Plane-wave PAW DFT in our DFT code. rev-vdW-DF2 made the structures and vibrations, from starts that learned potentials proposed, and r²SCAN+rVV10, optB88-vdW and RPBE are single points on those structures. optB88-vdW is close kin to rev-vdW-DF2, so their agreement shows little. RPBE has no dispersion, so it binds large fragments too weakly, to the slab and to each other. A star marks what is adsorbed. Energies are electronic, with no zero-point energy unless they say so. PET-MAD ran with D3 dispersion. The slab is Nb27Si60, with its lowest 45 atoms held, in a cell of 1.53 nm² by 25 Å, with a dipole correction. Its k-mesh is 2×2 shifted for structures and 3×3 shifted for energies, which are extrapolated from a Gaussian smearing of 0.2 eV. Each energy had a search for lower electronic states. rev-vdW-DF2's also tested for a magnet, and the other methods have spin only where it found one. In a bond or a structure the slab's atoms are marked (s) and the layer's (l), and z is from the slab's highest atom under the layer alone. Atoms count as bonded within 1.22 times the sum of their covalent radii plus 0.1 Å, and hollows of different stacking aren't told apart. Wavenumbers are with the slab held still, so by the reduced mass the stretch of a bond to one of its atoms is too low, by up to about half where that atom is much the lighter. The layer is held still too, so the stretch of a heavy atom's bond to one of its light atoms can be several times too low. The layer's copies are spectators, and whatever the equation names is added to them. Every structure has that same count, which stay whole on the slab but are arranged anew, and its energy is taken against the layer alone, as its own search arranged it, which needn't be the lowest way. What is added can squeeze the spectators into the rest of a small cell, which can cost more than on a wide face at this coverage. Only a metal atom that is added, bare or in a complex, may bond to spectators, and not if one of its ligands is their like. Any other bond to one counts as another species, and so as another step. Whether such a layer would form, or last at a process's temperature, isn't tested here.", "the_layer_alone_in_rev-vdW-DF2": {"copies_by_their_bonds": {"Br to 1 Nb and 1 Si": 6, "Br to 1 Si": 3, "Br to 1 Nb and 2 Si": 1}, "it_rebuilds_the_face": "It moves atoms of the slab by up to about 1.2 Å."}, "known_errors": ["Against 9 binding energies of H, O and small molecules on Ru, Rh and Ir, derived from measurements, the mean absolute error was 0.33 eV (29% of the mean size) in rev-vdW-DF2, 0.49 (43%) in r²SCAN+rVV10, 0.33 (29%) in optB88-vdW and 0.29 (25%) in RPBE. In rev-vdW-DF2, all of them were too strong. RPBE's error is mostly that of NH₃ and two alkanes, which it binds too weakly or not at all. In rev-vdW-DF2, 7 differences between them of over 0.2 eV (0.61 on average) were 25% off, and 100% had the right sign. So rev-vdW-DF2 missed our pass mark (0.2 eV and 25%, with differences under 50% off and 85% right in sign). Trends between faces are barely tested. No measured case had a halogen, a precursor or a large ligand, or was on Mo or a compound.", "That check is of clean faces. Among spectators only two values were checked, water's binding among O on Ru and CO's barrier to burning among O on Rh (with 0.44 of a layer, against the measured 0.5), and the mean absolute error was 0.18 eV (20% of the mean size) in rev-vdW-DF2, 0.33 (37%) in r²SCAN+rVV10, 0.18 (21%) in optB88-vdW and 0.27 (30%) in RPBE. These are too few for a pass.", "A lower arrangement may exist. A fragment that is no step's reactant has seldom had such a start.", "Of 161 random states and tops on covered faces, a search twice as long from another seed found one lower by over 0.1 eV for 29 (18%), by 1.12 eV at most, and only a higher one for 25. It found one for 1 of the 2 that had none.", "In 14 random cases with no spin in the narrower cells, VASP's r²SCAN+rVV10 gave the saddles' heights over their two ends within 0.008 eV of this program's on average (1.0% of their mean size), and 0.04 eV at worst."], "search": "The learned potential PET-MAD relaxed 118 starts, and then 64 changes to the lowest. Some were set aside, as it bonded to a spectator (16 starts); a spectator rose out of contact with the slab (8 starts); it broke up (2 starts); one of the slab's atoms left its site (1 start). Another learned potential relaxed the lowest again. DFT relaxed 5 of the proposed structures.", "reaction": "CH4(g) + SiH4(g) → SiH2CH3* + 1.5 H2(g)", "its_energy_eV": {"covered": {"rev-vdW-DF2": 0.01, "r²SCAN+rVV10": -0.02, "optB88-vdW": 0.1, "RPBE": 1.07, "range": "1.09 eV, 363% of their mean size (0.12 eV without RPBE)", "signs": "too near zero to tell"}, "clean": {"rev-vdW-DF2": -0.85, "r²SCAN+rVV10": -0.88, "optB88-vdW": -0.64, "RPBE": -0.07}}, "rise_from_the_clean_face_eV": {"rev-vdW-DF2": 0.86, "r²SCAN+rVV10": 0.87, "optB88-vdW": 0.74, "RPBE": 1.14, "range": "0.40 eV, 44% of their mean size (0.13 eV without RPBE)", "signs": "agree"}, "in_rev-vdW-DF2": {"bonded": "Si to 2 Nb and 1 Si; H to 1 Nb (×2)", "bonded_on_the_clean_face": "Si to 2 Nb and 2 Si; H to 1 Nb (×2)", "bonds_to_the_slab_Å": {"Si5–Si(s)": [2.46], "Si5–Nb(s)": [2.51, 2.71], "H6–Nb(s)": [1.85], "H7–Nb(s)": [1.92]}, "own_bonds_Å": {"C1–H2": 1.1, "C1–H3": 1.1, "C1–H4": 1.1, "C1–Si5": 1.87, "Si5–H6": 1.8, "Si5–H7": 1.71}, "bader_charge_e": -0.2, "bader_charges_e": {"C1": -0.72, "H2": 0.05, "H3": 0.04, "H4": 0.05, "Si5": 1.34, "H6": -0.41, "H7": -0.54}, "work_function_eV": {"the_layer_alone": 4.99, "with_it": 4.96}, "wavenumbers_cm-1": "143 159 182 228 237 265 429 458 687 707 772 792 1042 1228 1377 1391 1413 1618 2955 3044 3061", "to_the_nearest_spectators_Å": ["H2–Br(l) 2.91", "Si5–Br(l) 3.17", "H6–Br(l) 3.36"], "structure_Å": "C1 0.00 0.00 2.19; H2 -0.88 -0.63 2.37; H3 0.90 -0.46 2.62; H4 -0.17 0.98 2.66; Si5 0.31 0.20 0.35; H6 1.87 -0.70 0.38; H7 -0.91 1.29 -0.15; Nb(s) -1.25 0.47 -1.84; Nb(s) 1.84 -0.62 -1.46; Si(s) -0.56 -1.78 -0.83; Br(l) -3.33 0.88 2.02; Br(l) 2.53 2.06 1.64; Br(l) 2.09 -3.91 1.36"}, "notes_on_the_results": {"doubts": ["SiH2CH3*, with the layer, moves an atom of the slab by about 1.42 Å, so it doesn't simply lie on the face as that was cut."]}, "run_times": ["a search for a fragment's layers with the learned potential PET-MAD (109 atoms): 3,248 s on 16 vCPUs (AMD EPYC).", "anneals by molecular dynamics, and relaxations with a learned potential, and not DFT (97 atoms): 101 s on one shared H100.", "relaxations with a learned potential, and not DFT, 2 runs (97 to 104 atoms): 1 to 2 s each on one shared H100.", "rev-vdW-DF2 relaxation of a slab in our DFT code, 10 runs (97 to 104 atoms): 84 to 464 s each on 16 vCPUs (AMD EPYC, Intel Xeon).", "rev-vdW-DF2 single point on a slab in our DFT code, with a search for lower electronic states, 3 runs (97 to 104 atoms): 35 to 827 s each on 16 vCPUs (AMD EPYC, Intel Xeon).", "a search for a fragment's poses with the learned potential PET-MAD (94 atoms): 184 s on 16 vCPUs (AMD EPYC).", "a search for a fragment's poses among spectators with the learned potential PET-MAD (104 atoms): 683 s on 16 vCPUs (AMD EPYC).", "r²SCAN+rVV10 single point on a slab in our DFT code, with a search for lower electronic states, 2 runs (97 to 104 atoms): 153 to 182 s each on 16 vCPUs (AMD EPYC).", "optB88-vdW single point on a slab in our DFT code, with a search for lower electronic states, 2 runs (97 to 104 atoms): 50 to 65 s each on 16 vCPUs (AMD EPYC).", "RPBE single point on a slab in our DFT code, with a search for lower electronic states, 2 runs (97 to 104 atoms): 41 to 42 s each on 16 vCPUs (AMD EPYC).", "rev-vdW-DF2 force constants of an adsorbate by finite differences in our DFT code, 2 runs (104 atoms): 270 to 445 s each on 16 vCPUs (AMD EPYC)."]}